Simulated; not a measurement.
{"formula": "RaFe2S4", "space_group": "I4/m", "property": "relaxed structure and formation energy", "method": {"name": "r²SCAN", "program": "dft", "known_error": "On compounds other than oxides and halides in our tests, it missed measured formation enthalpies by 0.06 eV per atom and volumes by 1.6% on average."}, "notes": ["DFT took every step of the relaxation. No distortion of lower symmetry was looked for, except any that an order of spins or orbitals brings, so the crystal may be unstable against one.", "The values with spin–orbit coupling rest on a further run, with no atom moved and the spins started along c. All the others leave it out.", "The hull is built from a list of measured and predicted phases of these elements, in the same method. Most of those were relaxed by a learned potential and then loosely by DFT, which in a few left the potential's cell as it was.", "In our tests the cohesive energies of 22 transition metals missed by 0.4 eV per atom on average, and a compound carries its elements' errors in proportion.", "The formation energy is relative to bcc Ra, ferromagnetic bcc Fe and orthorhombic S₈.", "Nearly all the compounds of Ra from which the hull is built are copies of like elements' compounds, so a missing competing phase is likelier than usual.", "Radium has no stable isotope, so this crystal is radioactive.", "r²SCAN can choose the wrong magnetic order, or give one to a crystal that really has none."], "caution": "Some of these results are doubtful; see the notes after them.", "values": {"formation_energy_eV_per_atom": -1.16, "energy_above_hull_meV_per_atom": 0, "cohesive_energy_eV_per_atom": 4.39, "band_gap_eV": 1.29, "gap_is_direct": false, "least_direct_gap_eV": 1.57, "density_g_per_cm3": 4.67, "volume_Å3_per_atom": 23.68, "magnetic_order": "antiferromagnetic", "kind_of_order_is_decided_in_this_method": true, "net_moment_μB_per_formula_unit": 0.0, "formation_energy_with_spin_orbit_eV_per_atom": -1.158, "band_gap_with_spin_orbit_eV": 1.28, "dimensions_of_bonding": 3, "is_polar": false, "nearest_neighbours_Å": {"Fe–S": 2.22, "Ra–S": 3.4}, "neighbours": {"Ra": "12 S (4 at 3.40 and 8 at 3.71 Å) [RaS₁₂ cuboctahedron]", "Fe": "4 S at 2.22 Å and 2 Fe at 2.68 Å [FeS₄ tetrahedron]", "S": "2 Fe at 2.22 Å (74° apart) and 3 Ra (1 at 3.40 and 2 at 3.71 Å)"}, "lowest_mixture_of_other_formulas": [{"formula": "Ra5Fe4S11", "space_group": "Pmn2_1", "share_of_atoms": 0.357, "formation_energy_eV_per_atom": -1.507, "structure_is_by_analogy": true}, {"formula": "FeS2", "space_group": "Pnnm", "share_of_atoms": 0.321, "formation_energy_eV_per_atom": -0.518, "structure_is_from": "the Materials Project"}, {"formula": "RaFe2S3", "space_group": "Amm2", "share_of_atoms": 0.321, "formation_energy_eV_per_atom": -1.223, "structure_is_by_analogy": true}], "energy_above_that_mixture_meV_per_atom": -62}, "structure": {"cell": {"a": 7.871, "c": 5.35}, "sites": [["Ra", "2a", 0, 0, 0], ["Fe", "4d", 0, 0.5, 0.25], ["S", "8h", 0.1944, 0.3861, 0]], "relaxed_in": "r²SCAN", "before_relaxation": {"source": "a guess, made by putting other elements into another crystal's structure, with its cell estimated from like compounds, by learned potentials and a fit to DFT's volumes", "space_group": "I4/m", "cell": {"a": 7.856, "c": 5.306}, "sites": [["Ra", "2a", 0, 0, 0], ["Fe", "4d", 0, 0.5, 0.25], ["S", "8h", 0.1973, 0.3828, 0]]}}, "notes_on_the_results": {"notes": ["Through its 12 S, Ra shares faces with 2 Ra, edges with 8 Ra and 8 Fe, and corners with 8 Fe. Through its 4 S, Fe shares edges with 4 Ra and 2 Fe, and corners with 4 Ra.", "The FeS₂ in the mixture lies 11 meV per atom below its usual form, which is in space group Pa-3 (COD 7700358).", "Another structure of this formula, one built by analogy with a form of BaFe₂S₄, in space group I422, lies 11 meV per atom above the crystal.", "The relaxed crystal is itself among the listed phases, one built by analogy with a form of BaFe₂S₄.", "The band gap is indirect, from a point near k = (0.38, 0.46, 0.5) to the zone-boundary point k = (0.5, 0.5, 0). The least direct gap lies at a point near k = (0.11, 0.47, 0.5). Here k is in the reciprocal axes of the conventional cell.", "Without a U, the gap in r²SCAN of a compound with moments on an open d shell can be several times too narrow."]}, "run_times": {"relaxation_and_ground_state": ["r²SCAN single point, 10 runs (7 atoms): from 5 s (256 k-points, light settings) to 55 s (256 k-points, spin-polarised, light settings) on 4 vCPUs, summing to 5.0 min.", "r²SCAN single point, 15 runs (spin-polarised): from 8 s to 63 s (both of those: 14 atoms, 128 k-points, light settings) on 16 vCPUs, summing to 7.7 min.", "r²SCAN relaxation, 4 runs (spin-polarised): from 41 s (7 atoms, 256 k-points, 5 steps) to 3.8 min (28 atoms, 64 k-points, 5 steps) on 16 vCPUs (Intel Xeon), summing to 6.5 min.", "r²SCAN relaxation (7 atoms, 48 k-points, spin-polarised, 6 steps): 42 s on 4 vCPUs (AMD EPYC).", "r²SCAN single point with band energies, 2 runs (7 atoms, 256 k-points, spin-polarised): 14 s (bands at 60 k-points) and 22 s (bands at 62 k-points) on 16 vCPUs.", "r²SCAN single point with band energies, 2 runs (7 atoms, spin-polarised): 12 s (32 k-points, bands at 10 k-points) and 81 s (256 k-points, bands at 30 k-points) on 4 vCPUs.", "r²SCAN+SOC single point with band energies (7 atoms, 32 k-points, bands at 10 k-points): 42 s on 4 vCPUs (AMD EPYC).", "Together these used 4.5 vCPU-hours."]}}